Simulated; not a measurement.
{"formula": "Sr2CuSi2O7", "space_group": "P-42_1m", "property": "Bader charges", "method": {"name": "r²SCAN, with Bader's analysis of the density", "program": "our DFT code", "known_error": "In our tests on over 100 crystals, our DFT code's and VASP's mean charges of an element differed by 0.01 e in the median, and by about 0.3 e at most, in perchlorates, where our DFT code's match a calculation with all the electrons."}, "notes": ["Sites are numbered by element in the order of the structure's list, and are given only where an element's atoms differ by 0.05 e or more.", "A Bader charge is not an oxidation state: in a salt it's usually smaller, and in an alloy it also counts how the atoms share the space.", "Our own script averages the atoms' charges, and gives any maximum of the density on a bond between two like atoms of a non-metal or metalloid to those atoms.", "The remaining notes are on the crystal's structure and ground state.", "r²SCAN can choose the wrong magnetic order, or give one to a crystal that really has none."], "caution": "The crystal's structure or ground state is in some doubt; see the notes after the results.", "values": {"mean_charges_e": {"Sr": 1.68, "Cu": 1.22, "Si": 3.3, "O": -1.6}, "charges_of_unlike_sites_e": {"O1": -1.71, "O2": -1.64, "O3": -1.55}, "mean_basin_volumes_Å3": {"Sr": 17.5, "Cu": 11.5, "Si": 2.9, "O": 16.3}}, "structure": {"cell": {"a": 8.126, "c": 5.048}, "sites": [["Sr", "4e", 0.1662, 0.6662, 0.4919], ["Cu", "2a", 0, 0, 0], ["Si", "4e", 0.3637, 0.8637, 0.0363], ["O", "2c", 0, 0.5, 0.8488], ["O", "4e", 0.3651, 0.8651, 0.7194], ["O", "8f", 0.081, 0.1931, 0.8219]], "relaxed_in": "r²SCAN", "starting_structure": "a calculated one from the Materials Project"}, "ground_state": {"method": "r²SCAN", "program": "our DFT code", "energy_above_hull_meV_per_atom": 37, "magnetic_order": "antiferromagnetic"}, "notes_on_the_results": {"notes": ["The remaining notes are on the crystal's structure and ground state.", "Without a U, the gap in r²SCAN of a compound with moments on an open d shell can be several times too narrow."]}, "run_times": {"this_property": ["Our DFT code, r²SCAN single point with Bader charges (24 atoms, 128 k-points, spin-polarised): 48 s on 16 vCPUs (AMD EPYC)."]}}